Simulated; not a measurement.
{"formula": "K2Zn(H2P2O7)2·2H2O", "space_group": "P-1", "property": "point defect", "of": {"defect": "Ba on K's site"}, "method": {"name": "r²SCAN supercell at one k-point, searched from several starting structures in PBEsol, relaxed in VASP, given its energies by single points in our DFT code, corrected for its size, and set against HSE06's band edges", "program": "VASP 6.6.1 for the supercells' structures, with our DFT code for their energies, our DFT code for the band edges and the permittivity, and pydefect 0.10.1 for the correction", "known_error": "Twenty donors' levels were 0.15 eV from measured ones on average, but the seven deeper than 0.1 eV were 0.4 off and the worst 1.4; formation energies were 0.5 eV off for Schottky and Frenkel pairs, nearly all in halides, and a like calculation of neutral oxygen vacancies was 0.8 eV off. All those tests but the oxygen vacancies' had VASP's energies for the supercells, and not our DFT code's. The cells weren't relaxed again in our DFT code, which would usually change the energies only slightly."}, "notes": ["Charges from +1 to −1 were calculated, in a supercell of 93 atoms whose images lie 9.6 Å apart. There, at one mean-value k-point, away from Γ, VASP relaxed twelve defect structures with PBEsol, and then, with r²SCAN, the best at each charge that the defect held. A relaxation stops, often at its first step in the second functional, once it is predicted to gain under 4 meV more in the first or 8 meV in the second, and that gain is counted. One that runs out of steps may have up to 50 meV left. The size correction (after Kumagai and Oba) uses a static permittivity of 5.1 to 6.6 by axis.", "The remaining notes are on the crystal's structure and ground state.", "The gap in r²SCAN is typically 20 to 30% too narrow, by our tests."], "caution": "Some of these results are doubtful; see the notes after them.", "structure": {"cell": {"a": 6.835, "b": 7.364, "c": 7.549, "alpha": 80.39, "beta": 72.46, "gamma": 82.96}, "sites": [["K", "2i", 0.3898, 0.7611, 0.2008], ["Zn", "1a", 0, 0, 0], ["H", "2i", 0.113, 0.3133, 0.7837], ["H", "2i", 0.1278, 0.1747, 0.642], ["H", "2i", 0.2508, 0.4529, 0.0315], ["H", "2i", 0.4477, 0.2259, 0.4266], ["P", "2i", 0.179, 0.2232, 0.2539], ["P", "2i", 0.2502, 0.6873, 0.7409], ["O", "2i", 0.0487, 0.2084, 0.7657], ["O", "2i", 0.0626, 0.7345, 0.6484], ["O", "2i", 0.2079, 0.1046, 0.1027], ["O", "2i", 0.2432, 0.8242, 0.8697], ["O", "2i", 0.2417, 0.488, 0.8317], ["O", "2i", 0.2661, 0.1433, 0.413], ["O", "2i", 0.2671, 0.4153, 0.1639], ["O", "2i", 0.4343, 0.7099, 0.5591]], "relaxed_in": "r²SCAN", "starting_structure": "a measured one from the Crystallography Open Database"}, "values": {"host_band_gap_eV": 7.13, "stable_charges": null, "transition_levels": [{"charges": "+1/0", "above_valence_band_eV": null, "below_conduction_band_eV": null}, {"charges": "0/-1", "above_valence_band_eV": null, "below_conduction_band_eV": null}], "formation_energy_with_fermi_level_at_valence_band_top_eV": {"+1": -2.55, "0": null, "-1": 9.48}, "formation_energy_with_fermi_level_in_mid_gap_eV": 1.01, "growth_for_these_energies": {"favours_the_defect": "most", "chemical_potentials_from_elements_at_0_K_eV": {"Ba": -6.86, "K": -3.42}, "in_equilibrium_with": ["H₂ gas at 1000 K and 1 bar", "solid K(H₃PO₄)(H₂PO₄) from the Materials Project", "solid KZn₂(HPO₄)(PO₄) from the Materials Project", "solid BaZnP₂O₇ from the Materials Project", "solid KZn(HPO₄)(H₂PO₄)·H₂O from the Materials Project"]}, "unpaired_electrons": {"+1": 0, "0": 1, "-1": 0}}, "ground_state": {"method": "r²SCAN", "program": "our DFT code", "energy_above_hull_meV_per_atom": 0, "magnetic_order": "none"}, "notes_on_the_results": {"notes": ["Aligned by the mean electrostatic potential, HSE06's valence-band top lies 0.93 eV below r²SCAN's, and its conduction-band bottom 0.36 eV above r²SCAN's, whose gap is 5.84 eV with the supercell's settings. Unless it is said below, a deep level stays put while those edges move, so its depth changes by that edge's shift.", "The formation energies and levels are from single points in our DFT code with r²SCAN, at the same k-point, on the structures that VASP relaxed: the perfect cell's and the defect's at charges of +1, 0 and −1, and also as the trapped electron distorts it. The elements' energies are our DFT code's too, as the chemical potentials are. The structures, the spins, the orbitals that decide which states count and the relaxation that follows a capture are VASP's. So are r²SCAN's own gap and band edges above.", "The charges' crossing (+1/−1) lies 6.02 eV above the valence-band top.", "At a charge of +1, it has 9 O at 2.73 to 3.41 Å and 3 H at 3.08 to 3.39 Å, where K had 9 O at 2.77 to 3.36 Å and 3 H at 2.99 to 3.34 Å. At a charge of −1, it has 7 O at 2.66 to 2.92 Å and 2 H at 3.18 to 3.25 Å, where K had 9 O at 2.77 to 3.36 Å and 4 H at 2.99 to 3.38 Å (of which 2 H are now 3.26 to 3.56 Å away and 3 O are now 3.58 to 3.90 Å away), and lies 0.5 Å off the site, and one O atom has moved 2.3 Å towards the defect's site. At a charge of 0 the defect has the localised electron. 28% of its orbital is on one P, with 56% in all on three O nearby. The P's 4 bonds to O, of 1.50 to 1.59 Å, lengthen by between 0.05 and 0.14 Å. The P moves 0.35 Å relative to those neighbours. Another bond of 1.03 Å, between one H and one O, lengthens by 0.43 Å.", "The following capture's numbers are only for information, and aren't settled, since the energy of one of its two charges isn't. At a charge of 0 the defect can capture a hole from the valence-band top, which frees 5.60 eV. The atoms then move, by 4.1 amu^½ Å in mass-weighted distance, and give 3.44 eV to phonons, so the emission peaks at 2.16 eV. Of that relaxation, 0.49 eV is the correction for the cell's size, mostly for the ions' polarisation beyond it. The motion and its forces are only those within the cell. By the forces that set off that motion, the phonons' mean energy is 85 meV, and so the Huang–Rhys factor is 40. That makes the band 1.27 eV wide at half its height in the cold, and 1.32 eV at 300 K. The two states' parabolas cross 0.34 eV up, which is the classical barrier to capture without light. Any error in HSE06's gap passes into these energies.", "At a charge of 0 the electron is loosely trapped. In our tests such ones came out up to 1.1 eV deeper than in HSE06, so that charge's energy and levels aren't settled.", "These numbers aren't settled, and are only for information. The charges that came out stable are +1, 0 and −1. With the Fermi level at the valence-band top, the formation energy came out at 3.04 eV at a charge of 0. A localised carrier's energy is from an orbital of the distorted cell without it, and moves with its band edge from r²SCAN to HSE06. Counted from the valence-band top, the runs put the level (+1/0) at 5.60 eV and the level (0/−1) at 6.44 eV.", "H₂ and O₂ are taken as no richer than at 1000 K and 1 bar, and all else is at 0 K. With the Fermi level less than 2.55 eV above the valence-band top its energy is below zero, so it would form until it had pushed the Fermi level back.", "Only the nearest neighbours are listed, so longer bonds may be left out. HSE06 often makes so wide a gap too narrow, by a few tenths of an eV or, in the widest, by over 2 eV, so levels may lie further from one edge or both than is given, and one just inside the true gap may be missed. The edges' error also passes into the formation energies of charged states, and of those with a shallow or localised carrier."]}, "run_times": {"this_property": ["Our DFT code, r²SCAN single point (31 atoms, 36 k-points): 9 s on 16 vCPUs (AMD EPYC).", "Our DFT code, HSE06 single point with band energies (31 atoms, 3×3×3 k-mesh, bands at 1 k-point): 2.9 min on 16 vCPUs (AMD EPYC).", "Our DFT code, r²SCAN single point with band energies (31 atoms, 60 k-points, bands at 4 k-points): 11 s on 16 vCPUs (AMD EPYC).", "Our DFT code, r²SCAN DFPT Γ-point phonons, permittivity and Born charges with their ground state (31 atoms, 36 k-points, further k-points of its own for the field's response): 97 s on 16 vCPUs (AMD EPYC).", "pydefect, finite-size charge corrections, 22 runs: 2 to 5 s each on 4 vCPUs, summing to 66 s.", "Our DFT code, r²SCAN single point, 5 runs (93 atoms, 1 k-point): from 19 s to 38 s (spin-polarised) on 4 vCPUs (Intel Xeon), summing to 2.0 min.", "Our DFT code, r²SCAN single point with band energies (31 atoms, 60 k-points, bands at 13 k-points): 2.1 min on 4 vCPUs (Intel Xeon).", "Its runs, timed or not, include those on the perfect crystal, and any on an element, but not those behind its hull of competing phases."]}}